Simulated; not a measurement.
{"formula": "InTaTeO5(TeO3)", "space_group": "Pca2_1", "property": "electric field gradients and quadrupole couplings", "method": {"name": "r²SCAN", "program": "dft", "known_error": "In our tests on 74 crystals, 83 quadrupole couplings of various elements lay typically 10% from the measured ones, and within 25% four times in five, though small ones can be far off."}, "notes": ["The gradients are for atoms at rest. Vzz is the tensor's principal value of largest size. A coupling is the size of eQVzz/h, for the isotope's tabulated quadrupole moment Q (Stone, IAEA, INDC(NDS)-0833, 2021). A site's number counts its element's sites in the structure's order.", "Spin–orbit coupling is left out, which can move the gradients at and beside In, Ta and Te. In our tests it moved some heavy elements' by next to nothing, and Bi's in Bi₂Se₃ by over half.", "The remaining notes are on the crystal's structure and ground state.", "The gap in r²SCAN is typically 20 to 30% too narrow, by our tests."], "caution": "Some of these results are doubtful; see the notes after them.", "values": {"sites": {"In": {"Vzz_1e21_V_per_m2": -5.08, "asymmetry": 0.4, "Vzz_axis": "at 25° to its shortest bond (to O)", "isotope": "115In", "quadrupole_coupling_size_MHz": 94.8, "highest_NQR_line_MHz": 15.6}, "Ta": {"Vzz_1e21_V_per_m2": 24.9, "asymmetry": 0.12, "isotope": "181Ta", "quadrupole_coupling_size_MHz": 1905, "highest_NQR_line_MHz": 408}, "Te1": {"Vzz_1e21_V_per_m2": -46.6, "asymmetry": 0.1}, "Te2": {"Vzz_1e21_V_per_m2": -47.5, "asymmetry": 0.33}, "O1": {"Vzz_1e21_V_per_m2": -2.69, "asymmetry": 0.28, "isotope": "17O", "quadrupole_coupling_size_MHz": 1.67, "highest_NQR_line_MHz": 0.493}, "O2": {"Vzz_1e21_V_per_m2": 9.62, "asymmetry": 0.5, "isotope": "17O", "quadrupole_coupling_size_MHz": 5.95, "highest_NQR_line_MHz": 1.71}, "O3": {"Vzz_1e21_V_per_m2": 10.7, "asymmetry": 0.53, "isotope": "17O", "quadrupole_coupling_size_MHz": 6.61, "highest_NQR_line_MHz": 1.89}, "O4": {"Vzz_1e21_V_per_m2": 10.8, "asymmetry": 0.29, "isotope": "17O", "quadrupole_coupling_size_MHz": 6.71, "highest_NQR_line_MHz": 1.98}, "O5": {"Vzz_1e21_V_per_m2": 9.05, "asymmetry": 0.24, "isotope": "17O", "quadrupole_coupling_size_MHz": 5.6, "highest_NQR_line_MHz": 1.66}, "O6": {"Vzz_1e21_V_per_m2": -10.9, "asymmetry": 0.44, "isotope": "17O", "quadrupole_coupling_size_MHz": 6.73, "highest_NQR_line_MHz": 1.95}, "O7": {"Vzz_1e21_V_per_m2": -2.25, "asymmetry": 0.69, "isotope": "17O", "quadrupole_coupling_size_MHz": 1.39, "highest_NQR_line_MHz": 0.388}, "O8": {"Vzz_1e21_V_per_m2": 10.1, "asymmetry": 0.86, "isotope": "17O", "quadrupole_coupling_size_MHz": 6.28, "highest_NQR_line_MHz": 1.7}}}, "structure": {"cell": {"a": 7.605, "b": 10.909, "c": 7.695}, "sites": [["In", "4a", 0.0045, 0.0124, 0], ["Ta", "4a", 0.019, 0.5029, 0.4987], ["Te", "4a", 0.208, 0.7479, 0.1475], ["Te", "4a", 0.2353, 0.2157, 0.2422], ["O", "4a", 0.0175, 0.536, 0.2571], ["O", "4a", 0.0512, 0.1258, 0.7005], ["O", "4a", 0.0627, 0.0905, 0.2709], ["O", "4a", 0.0646, 0.6769, 0.9736], ["O", "4a", 0.0812, 0.673, 0.5634], ["O", "4a", 0.1882, 0.162, 0.989], ["O", "4a", 0.2427, 0.4517, 0.0077], ["O", "4a", 0.2487, 0.8962, 0.5171]], "relaxed_in": "r²SCAN", "starting_structure": "a guess, made by putting other elements into another crystal's structure, and relaxing or resizing it with learned potentials"}, "ground_state": {"method": "r²SCAN", "program": "dft", "energy_above_hull_meV_per_atom": 2, "magnetic_order": "none"}, "notes_on_the_results": {"notes": ["By Löwdin's projections, In's p orbital along the axis of Vzz holds 0.41 electrons, and the two across it 0.39 each on average. These counts move charge from anions to cations, so they compare only between sites with like neighbours, and to about 0.03 electron. In our tests an imbalance of under 0.2 electron followed the gradient poorly.", "Where the asymmetry is near 1, Vzz's sign and axis say little."]}, "run_times": {"this_property": ["r²SCAN single point with electric field gradients (48 atoms, 72 k-points): 36 s on 16 vCPUs (AMD EPYC).", "r²SCAN single point (48 atoms, 72 k-points): 57 s on 16 vCPUs (AMD EPYC).", "Together these used 25 vCPU-minutes."]}}